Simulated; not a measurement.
{"formula": "La5Ru2Ag2", "space_group": "Cmce", "property": "relaxed structure and formation energy", "method": {"name": "r²SCAN", "program": "dft", "known_error": "On alloys and other crystals with few anions or none in our tests, it missed measured formation enthalpies by 0.05 eV per atom and volumes by 1.5% on average. Its competing phases and elements may have used any of our builds. Put on one zero, their energies agreed within 0.13 meV per atom in nine of ten, but about one magnetic run in fifty ended in another state."}, "notes": ["The hull is built from a list of measured and predicted phases of these elements, in the same method. Most of those were relaxed by a learned potential and then loosely by DFT, which in a few left the potential's cell as it was.", "In our tests the cohesive energies of 22 transition metals missed by 0.4 eV per atom on average, and a compound carries its elements' errors in proportion.", "The states at the Fermi level are averaged over about 0.1 eV.", "A label such as La1 counts that element's sites, in the structure's order.", "The formation energy is relative to double hcp La, hcp Ru and fcc Ag.", "Our list of phases has no other structure of this formula, so none was compared."], "values": {"formation_energy_eV_per_atom": -0.266, "energy_above_hull_meV_per_atom": 47, "cohesive_energy_eV_per_atom": 4.49, "band_gap_eV": 0.0, "states_at_fermi_level_per_eV_per_atom": 0.57, "unenhanced_sommerfeld_coefficient_mJ_per_K2_per_mol_of_atoms": 1.34, "density_g_per_cm3": 7.49, "volume_Å3_per_atom": 27.39, "magnetic_order": "none", "dimensions_of_bonding": 3, "is_polar": false, "nearest_neighbours_Å": {"La–Ru": 2.81, "La–Ag": 3.21}, "neighbours": {"La1": "4 Ru (2 at 3.04 and 2 at 3.05 Å), 2 Ag at 3.38 Å and 8 La (4 at 3.49 and 4 at 3.50 Å)", "La2": "3 Ru (1 at 2.81, 1 at 3.14 and 1 at 3.17 Å), 3 Ag (1 at 3.21, 1 at 3.28 and 1 at 3.29 Å) and 4 La at 3.49 to 3.86 Å", "Ru": "8 La at 2.81 to 3.17 Å and 1 Ru at 3.23 Å", "Ag": "7 La at 3.21 to 3.38 Å"}, "lowest_mixture_of_other_formulas": [{"formula": "La2Ru", "space_group": "Pnma", "share_of_atoms": 0.667, "formation_energy_eV_per_atom": -0.319, "structure_is_from": "OQMD"}, {"formula": "LaAg2", "space_group": "Imma", "share_of_atoms": 0.333, "formation_energy_eV_per_atom": -0.3, "structure_is_from": "the Materials Project"}], "energy_above_that_mixture_meV_per_atom": 47}, "structure": {"cell": {"a": 15.691, "b": 7.958, "c": 7.898}, "sites": [["La", "4a", 0, 0, 0], ["La", "16g", 0.1213, 0.1733, 0.3288], ["Ru", "8f", 0, 0.1438, 0.644], ["Ag", "8d", 0.2152, 0, 0]], "relaxed_in": "r²SCAN", "before_relaxation": {"source": "a calculated one from the Alexandria database", "space_group": "Cmce", "cell": {"a": 15.833, "b": 7.968, "c": 7.911}, "sites": [["La", "4a", 0, 0, 0], ["La", "16g", 0.1211, 0.1708, 0.3316], ["Ru", "8f", 0, 0.1414, 0.6411], ["Ag", "8d", 0.2136, 0, 0]]}}, "notes_on_the_results": {"notes": ["DFT reaches this structure both by itself and after a learned potential has taken the relaxation's first steps. No distortion of lower symmetry was looked for, except any that an order of spins or orbitals brings, so the crystal may be unstable against one.", "No lower state came from starting with parallel spins."]}, "run_times": {"relaxation_and_ground_state": ["The learned potential PET-MAD, first guess at the structure, which DFT may not use (18 atoms): 14 s on 4 vCPUs (AMD EPYC).", "r²SCAN single point, 3 runs (18 atoms): from 36 s (90 k-points, light settings) to 48 s (3×3×3 k-mesh, spin-polarised) on 4 vCPUs (Intel Xeon), summing to 2.1 min.", "r²SCAN single point, 3 runs (18 atoms): from 35 s (90 k-points, spin-polarised, light settings) to 46 s (200 k-points) on 16 vCPUs (Intel Xeon), summing to 2.0 min.", "r²SCAN relaxation, 2 runs (18 atoms): 20 s (36 k-points, 5 steps) and 45 s (90 k-points, 8 steps) on 16 vCPUs (Intel Xeon).", "r²SCAN single point with band energies (18 atoms, 90 k-points, bands at 95 k-points): 59 s on 16 vCPUs (Intel Xeon).", "Together these used 74 vCPU-minutes."]}}